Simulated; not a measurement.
{"formula": "Ba2Zn3Al", "space_group": "Cm", "property": "plasma frequency and Fermi velocity", "method": {"name": "r²SCAN", "program": "The DFT code and BoltzTraP2 26.3.1", "known_error": "In our tests on 28 metals, its plasma frequencies missed the measured ones by 13% in the median and were mostly too high, most of all in the magnets Fe and FeSn, at 1.7 and 2.6 times the measured."}, "notes": ["BoltzTraP2 interpolated the bands from 348 irreducible k-points. The sums over the Fermi surface are at 300 K, without spin–orbit coupling. The plasma frequency is Drude's, unscreened. All electrons are taken to have one mean free path λ, which isn't calculated. Correlations that make electrons heavier are left out."], "values": {"plasma_frequency_eV": 3.1, "rms_fermi_velocity_1e5_m_per_s": 3.8, "resistivity_times_mean_free_path_1e-16_ohm_m2": 22.8, "lowest_plasma_frequency_eV": 2.38, "highest_plasma_frequency_eV": 3.5, "resistivity_times_mean_free_path_along_best_axis_1e-16_ohm_m2": 19.0, "resistivity_times_mean_free_path_along_worst_axis_1e-16_ohm_m2": 32.4}, "structure": {"cell": {"a": 11.352, "b": 4.596, "c": 8.103, "beta": 128.76}, "sites": [["Ba", "2a", 0, 0, 0], ["Ba", "2a", 0.1183, 0, 0.6669], ["Zn", "2a", 0.3423, 0, 0.5111], ["Zn", "2a", 0.4141, 0, 0.2525], ["Zn", "2a", 0.7723, 0, 0.1551], ["Al", "2a", 0.7077, 0, 0.4192]], "relaxed_in": "r²SCAN", "starting_structure": "a calculated one from the Alexandria database"}, "ground_state": {"method": "r²SCAN", "program": "dft", "energy_above_hull_meV_per_atom": 30, "magnetic_order": "none"}, "notes_on_the_results": {"notes": ["The plasma frequency is 3.50 eV at 14° from the normal to the bc plane, 3.29 along b and 2.38 at 14° from c, with a root mean square of 3.10. On their own k-mesh, these sums have 0.70 states per eV and atom at the Fermi level.", "The resistivity times λ is 19.0 × 10⁻¹⁶ Ω m² at 12° from the normal to the bc plane, 20.8 along b and 32.4 at 12° from c, with a harmonic mean of 22.8."]}, "run_times": {"this_property": ["r²SCAN single point with band energies, 3 runs (6 atoms, 288 k-points): from 11 s (bands at 137 k-points) to 14 s (bands at 320 k-points) on 16 vCPUs (AMD EPYC), summing to 39 s.", "BoltzTraP2, band interpolation and Boltzmann transport, 2 runs (6 atoms, 5 bands): 5 s (137 irreducible k-points) and 6 s (348 irreducible k-points) on 4 vCPUs (AMD EPYC).", "Together these used 11 vCPU-minutes."]}}